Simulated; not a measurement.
{"material": "amorphous SiO₂/largely crystalline HfO₂ with an oxide layer of 75% Zr and 25% Ge", "family": "dipole layers between amorphous silica and largely crystalline hafnia", "design": {"dopant": "Zr", "codopant": "Ge", "share": 25}, "added_cations_1e14_per_cm2": {"Ge": 1.81, "Zr": 5.44}, "method": "Learned potentials made this structure. NEP89 quenched the two films, and PET-MAD relaxed them, and then, with every mass set to 25 u, melted the middle of the stack at 5000 K, held it at 3200 K for 4.5 ps, cooled it to 1400 K in 9 ps and then to 100 K, and relaxed it. r²SCAN at 500 eV (PAW, Γ point, dipole correction) then relaxed it for up to 12 steps, towards 0.12 eV/Å. Atoms tagged 0 stayed where the potentials put them, and those tagged 2 moved as one body. The undoped stacks' and crystalline oxides' values were calculated beforehand in the DFT code, with the same PAW files. A threshold shift is the vacuum step of a blank, which is the same stack with a layer of HfO₂, less this stack's.", "check_against_measurements": "This method missed its check: for six elements, differences between mean shifts were 0.32 V off, where 0.25 was allowed and predicting no change gives 0.44. That supports a large change's direction, and not its size. The other quantities are unchecked. No measured shift was compared for Ge. No measured shift was compared for Zr.", "limits": "There is no silicon channel, gate metal or fixed charge, and the layer was put at the interface by hand. The potentials have no explicit long-range electrostatics. PET-MAD's energies favour large dipoles more than r²SCAN's do, so it probably exaggerates differences between layers. The slab's free faces can set its gap. The melt's height is fixed by an assumed volume for each oxide, which the added thickness mostly repeats.", "note": "This is one small glass. Its step scatters from glass to glass by 0.6 to 1.2 V, depending on the layer, so only the mean of many is a prediction. A state's shares are as the DFT code divides it among the atoms, and another division would give other shares.", "zero_of_the_shifts": "The blank only adds HfO₂ to HfO₂, which should shift nothing, yet its vacuum step lies 0.26 ± 0.05 V from that of the stack with no layer, for an unknown cause. So the zero of these shifts is unsure by about that much, and those from the blank were mostly more negative than the measured ones. This layer's mean shift is negative from the blank and positive from the stack with no layer, so the calculation doesn't show which way it moves a threshold.", "threshold_shift_of_all_cells_V": {"mean": -0.097, "standard_error": 0.07, "cells": 127, "mean_from_the_stack_with_no_layer": 0.168}, "r2SCAN": {"vacuum_step_hafnia_less_silica_eV": -0.741, "slab_gap_eV": 3.316, "highest_filled_state_shares": {"Si": 0.0, "O": 0.95, "Hf": 0.05, "Zr": 0.0, "Ge": 0.0}, "lowest_empty_state_shares": {"Si": 0.07, "O": 0.54, "Hf": 0.0, "Zr": 0.1, "Ge": 0.28}, "threshold_shift_V": -1.054, "largest_force_left_eV_per_angstrom": 0.083, "dopants": {"Ge": {"effective_coordination_number": 3.76, "oxygen_bond_angstrom": 1.747, "share_of_its_oxygens_on_Si": 0.38, "share_of_its_oxygens_on_Hf": 0.38}, "Zr": {"effective_coordination_number": 5.38, "oxygen_bond_angstrom": 2.063, "share_of_its_oxygens_on_Si": 0.26, "share_of_its_oxygens_on_Hf": 0.67}}, "Si_O_Si_bridges": 42, "oxygens_on_one_Si": 12, "O_O_bonds": 0}, "structure_from_the_learned_potentials": {"cell_angstrom": [10.5, 10.5, 29.0], "elements": "Si O O Si O O Si O O O O O O O O O O O Si Si O Si O O O O Si Si O O Si O O Si Si O Si O Si Si O O O O Si Si O O O O O O O Si Si O O O Si Si Si O O Si O O O Si O O O Si O O O O Hf O O O O Hf O O O O Hf O O O O O O Hf O Hf O O Hf O O O O Hf Hf Hf Hf Hf O Hf Hf Hf Hf O Hf Hf Hf O Hf O O O O Hf O Hf O O O O O O O O O O Hf O O Hf O Hf O O O O O O O Zr O O O O O Ge Ge Zr O O Zr Zr O O Zr O O Zr", "tags": "001001101000110110010000100110111011001001111000011011011100100101110101111211211112112222121222212212221121211121221122111221112212122211222112111111111111111111111111", "positions_angstrom": [[9.808, 4.388, 5.955], [6.827, 3.411, 7.749], [9.676, 6.781, 12.03], [0.954, 9.727, 6.403], [6.502, 7.398, 5.407], [4.447, 9.085, 12.093], [2.986, 4.474, 9.076], [2.878, 5.903, 8.311], [8.502, 7.43, 9.755], [0.759, 0.532, 5.417], [5.803, 4.938, 5.959], [9.678, 7.114, 7.411], [4.79, 3.444, 14.96], [4.292, 1.086, 11.33], [9.866, 4.404, 7.57], [3.07, 8.302, 9.284], [9.727, 1.318, 11.842], [4.779, 7.23, 7.244], [6.358, 0.833, 6.391], [8.638, 0.343, 11.161], [8.28, 4.0, 5.561], [10.03, 7.358, 5.848], [0.396, 3.266, 5.463], [7.738, 0.859, 7.29], [6.047, 4.394, 10.208], [0.888, 8.255, 5.722], [6.811, 3.658, 6.153], [9.938, 7.004, 10.465], [2.086, 10.008, 11.024], [4.859, 0.7, 7.107], [0.035, 4.238, 9.016], [2.173, 7.417, 11.74], [3.174, 1.95, 16.283], [3.263, 0.778, 7.541], [5.803, 3.326, 8.987], [3.414, 4.814, 10.614], [3.914, 7.117, 8.587], [10.159, 9.804, 7.425], [5.743, 0.729, 10.619], [6.037, 6.415, 6.602], [4.265, 3.652, 8.568], [0.003, 3.75, 12.43], [5.931, 1.806, 9.45], [1.589, 3.776, 8.848], [4.922, 5.316, 10.93], [0.844, 1.93, 6.268], [7.196, 6.24, 7.761], [6.655, 10.052, 5.41], [10.175, 5.834, 5.281], [1.714, 2.068, 11.177], [10.467, 5.638, 9.792], [2.39, 1.992, 6.831], [0.464, 8.19, 10.021], [2.771, 0.933, 10.689], [7.415, 8.677, 5.804], [8.782, 9.463, 11.977], [9.957, 3.084, 9.985], [3.088, 0.992, 9.111], [9.21, 0.554, 7.936], [8.287, 7.394, 8.179], [0.141, 2.552, 11.372], [6.299, 2.237, 5.546], [8.869, 8.301, 5.16], [1.974, 8.46, 10.544], [10.222, 1.77, 7.467], [0.791, 2.556, 14.552], [7.095, 0.849, 11.506], [4.692, 1.948, 15.604], [7.6, 8.695, 7.446], [8.94, 0.33, 9.539], [2.43, 9.941, 7.071], [0.308, 3.998, 14.014], [6.272, 8.126, 20.126], [7.274, 7.136, 17.529], [5.955, 0.219, 20.105], [6.324, 8.967, 23.829], [6.948, 8.803, 16.56], [3.719, 1.549, 18.854], [2.826, 8.97, 23.831], [10.109, 10.216, 20.094], [9.652, 7.382, 19.644], [1.387, 1.113, 15.643], [0.146, 8.074, 14.058], [4.57, 6.564, 21.827], [5.538, 9.801, 17.691], [4.03, 4.439, 17.578], [4.569, 2.567, 23.403], [9.822, 6.528, 23.788], [1.072, 9.289, 22.018], [2.822, 3.715, 23.84], [5.807, 1.812, 16.751], [6.32, 1.274, 23.774], [1.467, 4.756, 17.574], [2.823, 10.404, 22.297], [1.065, 1.319, 21.818], [6.324, 10.405, 22.301], [4.568, 1.314, 21.817], [1.528, 5.068, 14.036], [9.824, 10.408, 22.304], [9.824, 8.972, 23.836], [8.083, 10.134, 17.671], [4.573, 9.287, 22.012], [8.073, 1.318, 21.822], [4.574, 7.821, 23.407], [9.922, 0.437, 18.21], [7.625, 6.924, 19.604], [1.07, 2.566, 23.408], [4.688, 9.09, 19.435], [6.317, 3.715, 23.83], [0.949, 8.609, 19.871], [6.636, 0.989, 18.371], [0.098, 8.468, 16.086], [8.075, 7.821, 23.408], [1.713, 6.926, 18.941], [6.321, 5.155, 22.307], [2.821, 5.156, 22.313], [4.507, 2.596, 20.223], [5.75, 8.71, 14.875], [1.073, 7.823, 23.413], [9.82, 1.276, 23.778], [2.785, 9.517, 20.163], [0.666, 9.22, 17.982], [4.161, 7.585, 18.248], [9.822, 5.158, 22.314], [8.076, 6.567, 21.826], [8.388, 5.564, 16.13], [9.868, 4.623, 20.266], [6.268, 2.815, 19.404], [8.073, 4.041, 22.021], [8.076, 9.29, 22.015], [0.905, 1.782, 17.671], [2.823, 6.528, 23.784], [6.752, 5.199, 20.147], [2.818, 1.273, 23.769], [1.072, 4.042, 22.026], [6.326, 6.525, 23.778], [8.131, 3.691, 19.673], [8.674, 4.894, 18.156], [4.568, 4.038, 22.016], [8.071, 2.569, 23.408], [9.82, 3.718, 23.84], [2.956, 6.385, 17.344], [6.884, 4.356, 16.505], [1.068, 6.569, 21.83], [5.008, 6.857, 10.027], [8.561, 1.928, 18.732], [1.876, 7.362, 15.944], [10.288, 0.042, 16.105], [2.281, 10.11, 14.691], [8.655, 7.997, 13.291], [9.575, 4.553, 14.906], [5.1, 5.549, 12.468], [9.904, 6.753, 16.897], [7.475, 6.479, 14.516], [4.7, 6.102, 15.785], [5.213, 4.497, 16.29], [5.635, 8.367, 11.092], [1.772, 6.962, 13.682], [5.846, 9.688, 9.957], [2.936, 3.799, 19.961], [0.049, 5.733, 18.672], [2.481, 3.019, 18.101], [3.629, 7.578, 14.0], [4.845, 0.876, 14.44], [5.512, 6.769, 14.016], [8.58, 8.686, 15.318], [6.723, 7.672, 12.249], [4.086, 9.621, 13.983]]}, "structure_after_r2SCAN": {"cell_angstrom": [10.5, 10.5, 29.0], "elements": "Si O O Si O O Si O O O O O O O O O O O Si Si O Si O O O O Si Si O O Si O O Si Si O Si O Si Si O O O O Si Si O O O O O O O Si Si O O O Si Si Si O O Si O O O Si O O O Si O O O O Hf O O O O Hf O O O O Hf O O O O O O Hf O Hf O O Hf O O O O Hf Hf Hf Hf Hf O Hf Hf Hf Hf O Hf Hf Hf O Hf O O O O Hf O Hf O O O O O O O O O O Hf O O Hf O Hf O O O O O O O Zr O O O O O Ge Ge Zr O O Zr Zr O O Zr O O Zr", "tags": "001001101000110110010000100110111011001001111000011011011100100101110101111211211112112222121222212212221121211121221122111221112212122211222112111111111111111111111111", "positions_angstrom": [[9.808, 4.388, 5.955], [6.827, 3.411, 7.749], [9.771, 6.731, 11.977], [0.954, 9.727, 6.403], [6.502, 7.398, 5.407], [4.626, 9.226, 12.117], [2.998, 4.479, 9.088], [2.878, 5.903, 8.311], [8.554, 7.436, 9.744], [0.759, 0.532, 5.417], [5.803, 4.938, 5.959], [9.678, 7.114, 7.411], [5.253, 3.383, 14.884], [4.334, 1.13, 11.302], [9.866, 4.404, 7.57], [3.106, 8.334, 9.246], [9.743, 1.343, 11.836], [4.779, 7.23, 7.244], [6.358, 0.833, 6.391], [8.682, 0.334, 11.163], [8.28, 4.0, 5.561], [10.03, 7.358, 5.848], [0.396, 3.266, 5.463], [7.738, 0.859, 7.29], [6.089, 4.387, 10.164], [0.888, 8.255, 5.722], [6.811, 3.658, 6.153], [10.003, 7.006, 10.425], [2.165, 9.996, 11.05], [4.859, 0.7, 7.107], [0.066, 4.24, 9.003], [2.379, 7.393, 11.687], [3.585, 1.918, 16.193], [3.263, 0.778, 7.541], [5.805, 3.305, 8.981], [3.455, 4.814, 10.619], [3.914, 7.117, 8.587], [10.159, 9.804, 7.425], [5.777, 0.704, 10.615], [6.037, 6.415, 6.602], [4.265, 3.652, 8.568], [0.132, 3.731, 12.438], [5.959, 1.788, 9.442], [1.614, 3.766, 8.831], [4.978, 5.305, 10.906], [0.844, 1.93, 6.268], [7.196, 6.24, 7.761], [6.655, 10.052, 5.41], [10.175, 5.834, 5.281], [1.741, 2.047, 11.141], [10.548, 5.662, 9.73], [2.39, 1.992, 6.831], [0.542, 8.196, 10.042], [2.82, 0.926, 10.691], [7.415, 8.677, 5.804], [8.908, 9.453, 11.958], [9.984, 3.113, 9.995], [3.103, 0.973, 9.107], [9.21, 0.554, 7.936], [8.287, 7.394, 8.179], [0.185, 2.549, 11.361], [6.299, 2.237, 5.546], [8.869, 8.301, 5.16], [2.059, 8.462, 10.545], [10.222, 1.77, 7.467], [1.175, 2.446, 14.422], [7.132, 0.801, 11.501], [5.106, 1.889, 15.523], [7.6, 8.695, 7.446], [8.96, 0.332, 9.536], [2.43, 9.941, 7.071], [0.659, 3.908, 13.97], [6.756, 8.0, 20.034], [7.731, 7.065, 17.454], [6.46, 0.098, 20.008], [6.83, 8.836, 23.728], [7.362, 8.726, 16.523], [4.21, 1.469, 18.768], [3.332, 8.839, 23.73], [10.584, 10.123, 20.002], [10.152, 7.298, 19.588], [1.772, 1.072, 15.614], [0.486, 7.928, 13.966], [5.077, 6.433, 21.726], [5.961, 9.746, 17.61], [4.507, 4.337, 17.555], [5.075, 2.435, 23.302], [10.329, 6.397, 23.687], [1.579, 9.158, 21.917], [3.329, 3.584, 23.74], [6.231, 1.752, 16.663], [6.826, 1.142, 23.673], [1.943, 4.669, 17.503], [3.329, 10.273, 22.197], [1.571, 1.187, 21.717], [6.831, 10.274, 22.2], [5.075, 1.183, 21.717], [1.91, 4.941, 13.886], [10.33, 10.277, 22.203], [10.33, 8.841, 23.735], [8.511, 10.043, 17.627], [5.08, 9.156, 21.911], [8.579, 1.186, 21.721], [5.081, 7.689, 23.307], [10.345, 0.359, 18.134], [8.127, 6.816, 19.536], [1.576, 2.435, 23.307], [5.177, 8.982, 19.364], [6.824, 3.584, 23.73], [1.439, 8.54, 19.762], [7.083, 0.919, 18.285], [0.565, 8.43, 15.986], [8.582, 7.69, 23.308], [2.184, 6.861, 18.833], [6.827, 5.024, 22.206], [3.328, 5.025, 22.213], [4.988, 2.504, 20.152], [6.14, 8.576, 14.858], [1.58, 7.691, 23.312], [10.327, 1.145, 23.678], [3.282, 9.43, 20.069], [1.134, 9.16, 17.875], [4.622, 7.516, 18.133], [10.329, 5.027, 22.214], [8.582, 6.435, 21.725], [8.82, 5.563, 16.092], [10.383, 4.491, 20.152], [6.751, 2.72, 19.343], [8.58, 3.909, 21.92], [8.583, 9.158, 21.915], [1.348, 1.706, 17.602], [3.329, 6.396, 23.683], [7.234, 5.099, 20.064], [3.325, 1.142, 23.668], [1.578, 3.911, 21.925], [6.832, 6.394, 23.678], [8.616, 3.609, 19.588], [9.114, 4.89, 18.11], [5.074, 3.906, 21.915], [8.577, 2.438, 23.307], [10.326, 3.586, 23.739], [3.424, 6.29, 17.256], [7.34, 4.319, 16.452], [1.575, 6.438, 21.729], [5.02, 6.85, 10.031], [9.024, 1.877, 18.602], [2.321, 7.237, 15.832], [10.666, 0.001, 16.042], [2.616, 9.931, 14.821], [8.94, 7.982, 13.29], [10.02, 4.475, 14.959], [5.262, 5.461, 12.434], [10.377, 6.72, 16.823], [7.878, 6.413, 14.427], [5.1, 5.987, 15.734], [5.669, 4.391, 16.253], [5.727, 8.372, 11.11], [2.156, 6.849, 13.64], [5.896, 9.668, 9.931], [3.409, 3.704, 19.905], [0.526, 5.664, 18.587], [2.938, 2.934, 18.059], [4.04, 7.463, 13.869], [5.203, 0.788, 14.38], [5.888, 6.618, 13.955], [8.999, 8.622, 15.297], [6.853, 7.643, 12.205], [4.434, 9.502, 14.083]]}, "run_times": ["melt and quench of 2 cells with the learned potential PET-MAD, 64 runs (168 atoms): 2,061 to 4,903 s each on 4 vCPUs (AMD EPYC, Intel Xeon).", "r²SCAN relaxation, 128 runs (168 atoms): 101 to 600 s each on 16 vCPUs (AMD EPYC, Intel Xeon).", "HSE06 single point, 4 runs (168 atoms): 434 to 776 s each on 16 vCPUs (AMD EPYC, Intel Xeon)."]}